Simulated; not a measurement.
{"series": "Loss of iPr from M(iPr)(OMe)3 as a radical, in the gas", "what_changes": "the central atom, M", "about": "These values are gathered from the members' own records, and the series may have further members that aren't given here. A pair of members is compared in the methods that have both. The methods disagree on it if two put it in opposite orders, each by more than any stated margin, and it's otherwise too close to tell if one is within that margin. Signs are counted likewise. A percentage is null where the mean size is within the margin. Agreement between methods doesn't show that they're right.", "quantities": [{"quantity": "the reaction's enthalpy at 298 K, in kJ/mol", "methods_and_checks": [{"for": ["Ti(iPr)(OMe)3", "Zr(iPr)(OMe)3", "Hf(iPr)(OMe)3"], "about": "Single points, in Gaussian bases, on PBE0-D3(BJ) structures, with shared vibrational and spin–orbit terms. CCSD(T) is in a triple-zeta basis, with MP2's correction to quadruple zeta. A member may never have been made. The check that follows covers only the members that are marked as within it. On 30 measured transition metals' bond enthalpies (nearly all to F, Cl or methyl, and none of them to Zr or Hf), ωB97M-V is off by a mean of 18 kJ/mol (4.8%), and passes the marks that were set beforehand."}, {"for": ["Si(iPr)(OMe)3"], "about": "Single points, in Gaussian bases, on PBE0-D3(BJ) structures, with shared vibrational and spin–orbit terms. CCSD(T) is in a triple-zeta basis, with MP2's correction to quadruple zeta. A member may never have been made. The check that follows covers only the members that are marked as within it. On 36 measured main-group bond enthalpies (nearly all to H, halogens or alkyls, and none of them to Ga or In), ωB97M-V is off by a mean of 10 kJ/mol (3.1%), and passes the marks that were set beforehand."}], "members": [{"member": "Ti(iPr)(OMe)3", "note": "It's within the check.", "ωB97M-V": 198.9, "PBE0-D3(BJ)": 197.8, "r²SCAN-D4": 206.4, "ωB97M(2)": 213.9, "CCSD(T)": 221.5}, {"member": "Zr(iPr)(OMe)3", "ωB97M-V": 258.6, "PBE0-D3(BJ)": 245.7, "r²SCAN-D4": 232.8, "ωB97M(2)": 259.2, "CCSD(T)": 262.1}, {"member": "Hf(iPr)(OMe)3", "ωB97M-V": 282.9, "PBE0-D3(BJ)": 265.3, "r²SCAN-D4": 252.4, "ωB97M(2)": 284.3, "CCSD(T)": 282.2}, {"member": "Si(iPr)(OMe)3", "note": "It's within the check.", "ωB97M-V": 382.0, "PBE0-D3(BJ)": 353.4, "r²SCAN-D4": 334.1, "ωB97M(2)": 380.1, "CCSD(T)": 377.2}], "agreement": {"margin": 4.0, "all methods": {"on_each_member's_sign": {"agree": 4, "disagree": 0}, "on_each_pair's_order": {"agree": 6, "disagree": 0}}, "PBE0-D3(BJ) against ωB97M-V": {"on_each_member's_sign": {"agree": 4, "disagree": 0}, "on_each_pair's_order": {"agree": 6, "disagree": 0}, "mean_difference": -15.1, "mean_absolute_difference_as_percent_of_the_mean_size": 5.4, "mean_absolute_difference_in_changes_between_members_as_percent_of_their_mean_size": 15.2}, "r²SCAN-D4 against ωB97M-V": {"on_each_member's_sign": {"agree": 4, "disagree": 0}, "on_each_pair's_order": {"agree": 6, "disagree": 0}, "mean_difference": -24.2, "mean_absolute_difference_as_percent_of_the_mean_size": 10.0, "mean_absolute_difference_in_changes_between_members_as_percent_of_their_mean_size": 29.8}, "ωB97M(2) against ωB97M-V": {"on_each_member's_sign": {"agree": 4, "disagree": 0}, "on_each_pair's_order": {"agree": 6, "disagree": 0}, "mean_difference": 3.78, "mean_absolute_difference_as_percent_of_the_mean_size": 1.7, "mean_absolute_difference_in_changes_between_members_as_percent_of_their_mean_size": 9.0}, "CCSD(T) against ωB97M-V": {"on_each_member's_sign": {"agree": 4, "disagree": 0}, "on_each_pair's_order": {"agree": 6, "disagree": 0}, "mean_difference": 5.15, "mean_absolute_difference_as_percent_of_the_mean_size": 2.8, "mean_absolute_difference_in_changes_between_members_as_percent_of_their_mean_size": 15.1}}}, {"quantity": "the length of the bond that breaks, in Å", "methods_and_checks": ["Relaxed in PBE0-D3(BJ), in the DFT code. On 33 measured gas-phase bond lengths, PBE0-D3(BJ) is off by a mean of 0.009 Å (0.5%), and passes the marks that were set beforehand."], "members": [{"member": "Ti(iPr)(OMe)3", "PBE0-D3(BJ)": 2.085}, {"member": "Zr(iPr)(OMe)3", "PBE0-D3(BJ)": 2.244}, {"member": "Hf(iPr)(OMe)3", "PBE0-D3(BJ)": 2.228}, {"member": "Si(iPr)(OMe)3", "PBE0-D3(BJ)": 1.861}]}]}